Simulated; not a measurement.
{"formula": "KCu4AsS4", "space_group": "P2_1", "property": "point defect", "of": {"defect": "Se on As's site"}, "method": {"name": "r²SCAN supercell at one k-point, searched from several starting structures in PBEsol, corrected for its size, and set against HSE06's band edges", "program": "VASP 6.6.1, with our DFT code for the band edges and the permittivity, and pydefect 0.10.1 for the correction"}, "notes": ["Charges from +1 to −3 were calculated, in a supercell of 80 atoms whose images lie 12.1 Å apart. There, at one mean-value k-point, away from Γ, VASP relaxed 19 defect structures with PBEsol, and then, with r²SCAN, the best at each charge that the defect held. A relaxation stops, often at its first step in the second functional, once it is predicted to gain under 4 meV more in the first or 8 meV in the second, and that gain is counted. One that runs out of steps may have up to 50 meV left. The size correction (after Kumagai and Oba) uses a static permittivity of 9.0 to 13.6 by axis.", "Only the nearest neighbours are listed, so longer bonds may be left out.", "The remaining notes are on the crystal's structure and ground state.", "r²SCAN puts Cu's and Ag's filled d levels too high, so such a compound's gap is typically 0.6 to 1.1 eV too narrow, and can close."], "caution": "Some of these results are doubtful; see the notes after them.", "values": {"host_band_gap_eV": 2.25, "stable_charges": [1, -1, -3], "further_charges_may_be_stable": true, "transition_levels": [{"charges": "+1/-1", "above_valence_band_eV": 0.93, "below_conduction_band_eV": 1.32}, {"charges": "-1/-3", "above_valence_band_eV": 1.79, "below_conduction_band_eV": 0.45}], "formation_energy_with_fermi_level_at_valence_band_top_eV": {"+1": 1.07, "0": 2.14, "-1": 2.92, "-2": 4.72, "-3": 6.51}, "formation_energy_with_fermi_level_in_mid_gap_eV": 1.8, "growth_for_these_energies": {"favours_the_defect": "most", "chemical_potentials_from_elements_at_0_K_eV": {"Se": -0.47, "As": -0.03}, "in_equilibrium_with": ["the phases into which the crystal would decompose, in its place", "solid Cu₉As₄S₁₂ (structure by analogy)", "solid CuAsS from the Materials Project", "solid KCu₂S₂ from the Materials Project", "solid KCu₃S₂ (structure by analogy)", "solid KCu₂SeS (structure by analogy)"]}, "capture_of_a_carrier": {"charge_before": 1, "captures": "electron", "zero_phonon_line_eV": 1.18, "relaxation_energy_eV": 0.17, "mean_phonon_energy_meV": 53, "huang_rhys_factor": null, "classical_barrier_to_nonradiative_capture_eV": 1.5, "emission_peak_if_radiative_eV": 1.01, "emission_width_at_300_K_eV": 0.25}}, "structure": {"cell": {"a": 6.498, "b": 6.388, "c": 9.571, "beta": 102.97}, "sites": [["K", "2a", 0.1749, 0, 0.1363], ["Cu", "2a", 0.1347, 0.4907, 0.3889], ["Cu", "2a", 0.2065, 0.143, 0.5462], ["Cu", "2a", 0.4242, 0.1156, 0.8739], ["Cu", "2a", 0.48, 0.8543, 0.514], ["As", "2a", 0.3014, 0.6392, 0.7474], ["S", "2a", 0.0375, 0.4421, 0.6017], ["S", "2a", 0.1138, 0.9059, 0.8082], ["S", "2a", 0.3438, 0.4379, 0.9481], ["S", "2a", 0.4391, 0.622, 0.341]], "relaxed_in": "r²SCAN", "starting_structure": "a measured one from the Crystallography Open Database"}, "ground_state": {"method": "r²SCAN", "program": "our DFT code", "energy_above_hull_meV_per_atom": 21, "magnetic_order": "none"}, "notes_on_the_results": {"notes": ["Aligned by the mean electrostatic potential, HSE06's valence-band top lies 0.67 eV below r²SCAN's, and its conduction-band bottom 0.13 eV above r²SCAN's, whose gap is 1.44 eV with the supercell's settings. Unless it is said below, a deep level stays put while those edges move, so its depth changes by that edge's shift.", "The level (+1/−1) takes more than one electron at once (negative U), and there the charge 0 lies 0.14 eV higher. The level (−1/−3) takes more than one electron at once, but there the charge −2 lies 0.01 eV higher, so near that a negative U isn't shown.", "At a charge of +1, it has 3 S at 2.20 to 2.47 Å, where As had 3 S at 2.25 to 2.32 Å. At a charge of −1, it has 2 S at 2.24 Å, where As had 3 S at 2.25 to 2.32 Å (of which 1 S is now 3.30 Å away), and lies 0.3 Å off the site. At a charge of −3, it has 1 S at 2.33 Å and 2 Cu at 2.35 to 2.65 Å, where As had 3 S at 2.25 to 2.32 Å (of which 2 S are now 3.63 to 3.78 Å away), and lies 1.2 Å off the site, and one Cu atom has moved 1.0 Å towards the defect's site.", "These energies put the crystal 21 meV per atom above its competing phases of other formulas, which is within the functional's error, so it is taken as level with them, which narrows the chemical potentials' range or fixes them.", "At a charge of +1 the defect can capture an electron from the conduction-band bottom, which frees 1.18 eV. The atoms then move, by 5.4 amu^½ Å in mass-weighted distance, and give 0.17 eV to phonons, so the emission peaks at 1.01 eV. Of that relaxation, 0.07 eV is the correction for the cell's size, mostly for the ions' polarisation beyond it. The motion and its forces are only those within the cell. By the forces that set off that motion, the phonons' mean energy is 53 meV, and so the Huang–Rhys factor is 3.2. That makes the band 0.22 eV wide at half its height in the cold, and 0.25 eV at 300 K. The two states' parabolas cross 1.5 eV up, which is the classical barrier to capture without light. Any error in HSE06's gap passes into these energies. This capture is at the level (+1/0), 1.07 eV above the valence-band top and 1.18 eV below the conduction-band bottom. That isn't among the levels above, since the state at a charge of 0 misses being stable by 0.14 eV where it comes nearest. In that state, with one unpaired electron and 70% of the atoms' spin on one S and one Se, it has 2 S at 2.22 to 2.30 Å, where As had 3 S at 2.25 to 2.32 Å (of which 1 S is now 2.82 Å away). Stiff modes rule the phonons' mean energy, and far softer ones the atoms' motion, so that Huang–Rhys factor can't be trusted. In our tests in GaN, this method's emission peaks were 0.15 to 0.9 eV too low.", "These further numbers aren't settled. At a charge of 0 the search for a trapped hole found one that is bound by 0.73 eV, but only 16% of it lies on its leading atom. The distortion that traps the hole costs 0.19 eV, so that its light would peak at 1.32 eV.", "With the Fermi level less than 0.08 eV below the conduction-band bottom its energy is below zero, so it would form until it had pushed the Fermi level back."], "on_the_method": {"known_error": "Twenty donors' levels were 0.15 eV from measured ones on average, but the seven deeper than 0.1 eV were 0.4 off and the worst 1.4; formation energies were 0.5 eV off for Schottky and Frenkel pairs, nearly all in halides, and a like calculation of neutral oxygen vacancies was 0.8 eV off."}}, "run_times": {"this_property": ["Our DFT code, r²SCAN single point (20 atoms, 24 k-points): 24 s on 4 vCPUs (AMD EPYC).", "Our DFT code, HSE06 single point with band energies (20 atoms, 48 k-points, bands at 4 k-points): 4.7 min on 32 vCPUs (AMD EPYC).", "Our DFT code, r²SCAN single point with band energies (20 atoms, 48 k-points, bands at 4 k-points): 16 s on 4 vCPUs (AMD EPYC).", "Our DFT code, r²SCAN DFPT Γ-point phonons, permittivity and Born charges with their ground state (20 atoms, 60 k-points, further k-points of its own for the field's response): 3.3 min on 16 vCPUs (AMD EPYC).", "pydefect, finite-size charge corrections, 28 runs: 2 to 4 s each on 4 vCPUs, summing to 71 s.", "Its runs, timed or not, include those on the perfect crystal, and any on an element, but not those behind its hull of competing phases."]}}